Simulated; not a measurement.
{"property": "capture of carriers at a defect's level", "host": "cubic BN", "formula": "BN", "space_group": "F-43m", "defect": "Si on a site of B", "symbol": "Si_B", "level": "(+1/0)", "series": ["Capture at the levels of Si_B in cubic BN", "Capture at the (+1/0) level of Si_B in cubic BN, alone and with a neighbouring defect", "Capture at the (+1/0) level of defects on a site of B in cubic BN", "Capture at the (+1/0) level of Si on a cation's site, in several hosts"], "method": "Every value is calculated by DFT, and not measured, in our plane-wave PAW DFT code. Each is under its method's name: the screened hybrid HSE06; DD-r²SCAN, which is r²SCAN with a share of 1/ε∞ = 0.224 of unscreened exact exchange; the middle-range hybrid HISS; or plain r²SCAN, whose gap is too narrow. The cell has 216 sites, on r²SCAN's lattice, with one mean-value k-point and smooth cutoffs centred on 480 eV (HSE06 and HISS) and 510 eV (DD-r²SCAN and r²SCAN). Each charge's start came from a search of many sites, shapes and spins in r²SCAN and HSE06, on an earlier build. HSE06 relaxed those starts. To find two states that a downhill path joins, one charge's structure is then given the other charge and relaxed. Each method relaxed both states at those spins, and followed each along the line through the minima, with closed shells kept unpolarised. Lower electronic states were searched for at both minima's structures, and not at the other points. The points take a looser SCF tolerance than the default, which moved a test's energy by under 0.2 meV. Where the carrier leaves its orbital on the defect, the difference of the two curves is extended as a straight line. Levels have Kumagai and Oba's correction (Phys. Rev. B 89, 195205), and count from that method's own band edges. The ions beyond the cell are added, as a second vibration that a point charge displaces, to the relaxation energies, Huang–Rhys factors, light, barriers and cross-sections. Cross-sections follow Alkauskas, Yan and Van de Walle (Phys. Rev. B 90, 075202), on each method's anharmonic curves. All take HSE06's electron–phonon coupling with the bands within 26 meV of the edge, uncorrected for the cell's charge, and a point charge's Sommerfeld factor at HSE06's harmonic mean mass. That analysis is by our own code. There is no spin–orbit coupling, dispersion term, vibrational entropy or narrowing of the gap by vibrations.", "lab_check": {"result": "This kind missed most of the marks that were set before it was compared with measurements. Only its levels passed. The figures are HSE06's, mostly for Si, Ge and GaN, and no gate oxide or silicon nitride was checked.", "levels": "Passed in HSE06 and DD-r²SCAN, and missed in the other two. 55 of 57 were found, and missed by 0.13 eV on average (10% of the gap), and by up to 0.67. DD-r²SCAN's missed by 0.13, HISS's by 0.18 and r²SCAN's by 0.28. Differences within a host missed by 0.14 eV, which is 90% of their mean size, though those over 0.2 eV had the right sign in 93% of pairs. The only three in oxides (Ga₂O₃ and ZnO) were all about 0.4 eV too shallow (34 to 71% of their depth). HSE06's gaps of GaN and AlN are 8% too narrow, and the other hybrids' 5 to 16% too wide. Oxides' gaps may be further off.", "relaxation_energies": "Missed. 20 were too large by 0.17 eV on average (53% of the measured mean), as an offset and not a factor, and the other hybrids' were larger still. In GaN about 0.07 eV of that comes from how the measured ones are defined. Changes within a host were good to 28%, and those over 0.1 eV had the right sign in 96% of pairs. Ten phonon energies were 37% too low, largely as they leave out the ions beyond the cell.", "light": "Missed. All 16 energies were too low, by 0.45 eV on average (17%; DD-r²SCAN's missed by 12% and HISS's by 11%) and by up to 1.3 in ZnO, though changes over 0.2 eV within a host all had the right sign. Ten widths in GaN were within 11% on average, but their order was unreliable.", "cross_sections": "Missed badly. 30 of 44 got a value. The 16 that release under three times their relaxation energy were off by a median factor of 10, and by up to 10⁵. The other 14 were off by a median factor of about 6,000, and by up to 10¹⁰ or more, nearly all too low, as were all 7 at attractive centres.", "barriers": "Missed. The cross-sections' own had a value for only 11, which missed by 0.02 eV on average, or as much as their size. Of the 16 classical barriers on the curves, 8 were under 0.1 eV, and the rest were 0.12 to 2.3 eV. So a high barrier or a small cross-section here doesn't show that the real capture is slow."}, "known_error": "A random sample, of 69 levels of 25 defects, was repeated in HSE06 in a cell about twice as large, at one k-point. In gaps over 2 eV the levels moved by 0.3% of the gap on average, the relaxation energies by 1.5% of their mean and the barriers by 5% of theirs. In narrower gaps those were 1.3%, 7% and 27%, the last mostly in a few cases. Cross-sections typically moved under twofold, but at worst by over 10⁵ (in Ge). By the later, fuller set of those repeats, about one in nine distances between the minima, and one in seven Huang–Rhys factors, moved by 10% or more. Searching 26 crossings in all coordinates changed their barriers by about 20% of their mean, and lowered 5 by over 0.1 eV. In a small cell, VASP's HSE06 repeated 172 sums of the two relaxation energies to 0.3% of their mean in the wider gaps, and to 0.5% in the narrower. In one more it ended in another electronic state, and was 55% higher. A barrier that rests on an extended curve is rough. Searching 61 defects again, with three times the random moves, found a lower state at 7 of their 183 stable charges (4%).", "definitions": "Q is the mass-weighted distance along the straight line from the higher charge's minimum (x = 0) to the lower's (x = 1). A charge's relaxation energy is its energy at the other's structure above its own minimum. Its phonon energy is from the cell's curvature along Q about that minimum, and its Huang–Rhys factor counts the phonons in its relaxation. A barrier on the curves is the least classical energy at which the two states meet, with the carrier at its band's edge. Tunnelling or a crossing off the line can make a real activation energy far lower, and a repulsive centre's field adds to it. Marcus's is (released − λ)²/4λ, for the mean relaxation energy λ, where the two are within twofold. A capture is inverted if it releases more than the final charge's relaxation energy. Light's energies are vertical ones, between the level and that band's edge. They're given where they lie in the gap and both charges keep the carrier on the defect, and don't show that it glows. A width is at half height, for a Gaussian. It takes one vibration along the line for all those in the cell, and so is narrower than they would give wherever soft and stiff ones both take part. A cross-section is for direct capture by many phonons alone, into one final structure, and is the coefficient over √(3kT/m), with the density-of-states mass. It leaves out capture through excited or hydrogen-like states, other vibrations, Auger capture and light, so a real one can be far larger. The carrier is taken to be in its band, though many oxides trap holes by themselves. A host's atom between the sites, with an empty site beside it, has sometimes just swung aside by about 1 Å, with its bonds whole. A small v is a vacancy.", "notes_with_values_in_HSE06_unless_they_name_another_method": ["Some of these results are doubtful; see the notes after them."], "band_gap_eV": {"HSE06": 5.79, "DD-r²SCAN": 6.68, "HISS": 6.65, "r²SCAN": 5.0}, "level_above_valence_band_eV": {"HSE06": 5.76, "DD-r²SCAN": 6.34, "HISS": 6.58}, "distance_between_the_minima_u½Å": {"HSE06": 0.32, "DD-r²SCAN": 0.95, "HISS": 0.97}, "longest_move_of_an_atom_Å": {"HSE06": 0.04, "DD-r²SCAN": 0.13, "HISS": 0.14}, "part_of_each_relaxation_energy_from_ions_beyond_the_cell_eV": 0.15, "states": [{"charge": 1, "net_spin_μB": 0, "structure_in_HSE06": "One Si lies on a 4-fold site of B, with 4 N at 1.68 Å.", "relaxation_energy_eV": {"HSE06": 0.26, "DD-r²SCAN": 0.92, "HISS": 0.96}, "phonon_energy_meV": {"HSE06": 95, "DD-r²SCAN": 85, "HISS": 85}, "Huang_Rhys_factor": {"HSE06": 2.1, "DD-r²SCAN": 9.9, "HISS": 10.0}}, {"charge": 0, "net_spin_μB": 1, "structure_in_HSE06": "One Si lies on a 4-fold site of B, with 4 N at 1.68 to 1.71 Å.", "relaxation_is_a_rough_one_from_an_extended_curve_in": "DD-r²SCAN and HISS", "relaxation_energy_eV": {"HSE06": 0.21, "DD-r²SCAN": 0.68, "HISS": 0.69}, "phonon_energy_meV": {"HSE06": 67, "DD-r²SCAN": 55, "HISS": 54}, "Huang_Rhys_factor": {"HSE06": 1.8, "DD-r²SCAN": 11.0, "HISS": 11.0}}], "electron_capture": {"reaction": "Si_B(+1) + e⁻ → Si_B(0)", "centre": "attractive", "energy_released_eV": {"HSE06": 0.03, "DD-r²SCAN": 0.34, "HISS": 0.07}, "barrier_rests_on_an_extended_curve_in": "DD-r²SCAN and HISS", "barrier_on_the_curves_eV": {"HSE06": 0.04, "DD-r²SCAN": 0.04, "HISS": 0.14}, "Marcus's_barrier_eV": {"HSE06": 0.04, "DD-r²SCAN": 0.07, "HISS": 0.17}, "absorbed_light_that_frees_the_carrier_eV": {"HSE06": 0.29, "DD-r²SCAN": 1.26, "HISS": 1.03}, "no_cross_section": "No usable electron–phonon coupling was obtained."}, "hole_capture": {"reaction": "Si_B(0) + h⁺ → Si_B(+1)", "centre": "neutral", "energy_released_eV": {"HSE06": 5.76, "DD-r²SCAN": 6.34, "HISS": 6.58}, "barrier_rests_on_an_extended_curve_in": "HSE06", "barrier_on_the_curves_eV": {"HSE06": "over 2.5", "DD-r²SCAN": "over 2.5", "HISS": "over 2.5"}, "Marcus's_barrier_eV": {"HSE06": "over 2.5", "DD-r²SCAN": "over 2.5", "HISS": "over 2.5"}, "emitted_light_eV": {"HSE06": 5.5, "DD-r²SCAN": 5.42, "HISS": 5.62}, "its_width_at_0_K_eV": {"HSE06": 0.47, "DD-r²SCAN": 0.82, "HISS": 0.84}, "no_cross_section": "No usable electron–phonon coupling was obtained."}, "agreement_between_methods": {"the_level_lies": {"in the gap's upper half": "HSE06, DD-r²SCAN and HISS"}, "the_lower_barrier_on_the_curves_is": {"the electron's": "HSE06, DD-r²SCAN and HISS"}, "the_electron's_capture_is": {"not inverted": "HSE06, DD-r²SCAN and HISS"}, "the_hole's_capture_is": {"inverted": "HSE06, DD-r²SCAN and HISS"}, "range_of_λ_among_the_hybrids_as_percent_of_its_mean": 96}, "atoms_in_HSE06": {"orbital_that_takes_the_carrier": "By Löwdin's projections at x = 0.5 and one k-point, which can make like atoms differ, it has 6% on Si1 (mostly p), and 33% on the half of the atoms that is furthest from the defect.", "bonds_and_near_distances_that_change_most_Å_from_+1_to_0": ["N4–Si1 1.684 → 1.706", "N7–B5 1.538 → 1.555", "B3–N6 1.538 → 1.555", "B4–N5 1.538 → 1.555", "N1–B2 1.572 → 1.558", "B1–N1 1.572 → 1.559"], "columns": "atom | place at x = 0, in Å from the defect's middle | move to x = 1, in Å | moments at x = 0 and 1, in μB | Bader charges likewise", "nearest_atoms": ["Si1 | 0.00 0.00 0.00 | 0.02 0.02 -0.02 | 0.00 0.07 | 3.19 3.15", "N1 | 0.97 0.97 0.97 | 0.00 0.00 0.02 | 0.00 0.02 | -2.30 -2.35", "N2 | -0.97 0.97 -0.97 | -0.02 0.00 0.00 | 0.00 0.02 | -2.30 -2.34", "N3 | 0.97 -0.97 -0.97 | 0.00 -0.02 0.00 | 0.00 0.02 | -2.30 -2.34", "N4 | -0.97 -0.97 0.97 | 0.01 0.01 -0.01 | 0.00 0.01 | -2.30 -2.30", "B1 | 0.00 1.84 1.84 | 0.01 -0.01 0.01 | 0.00 0.01 | 2.24 2.24", "B2 | 1.84 0.00 1.84 | -0.01 0.01 0.01 | 0.00 0.01 | 2.24 2.24", "B3 | 0.00 1.84 -1.84 | 0.00 -0.01 0.01 | 0.00 0.02 | 2.24 2.23", "B4 | 1.84 1.84 0.00 | -0.01 -0.01 0.00 | 0.00 0.02 | 2.24 2.23", "B5 | 1.84 0.00 -1.84 | -0.01 0.00 0.01 | 0.00 0.02 | 2.24 2.23", "N5 | 2.72 2.72 0.90 | 0.00 0.00 0.00 | 0.00 0.01 | -2.24 -2.23", "N6 | -0.90 2.72 -2.72 | 0.00 0.00 0.00 | 0.00 0.01 | -2.24 -2.23", "N7 | 2.72 -0.90 -2.72 | 0.00 0.00 0.00 | 0.00 0.01 | -2.24 -2.23"]}, "curves_in_HSE06": {"columns": "x | Q in u½Å | the cell's energy in eV above its own minimum, of Si_B(+1) | of Si_B(0). Brackets mark a point that the curve leaves out, as one charge's electrons are changing their state there or before it, and a dash one that wasn't obtained.", "points": ["-4.80 | -1.53 | 2.603 | (2.527)", "-3.54 | -1.13 | 1.403 | (1.361)", "-2.32 | -0.74 | 0.602 | (0.595)", "-1.13 | -0.36 | 0.141 | (0.167)", "0.00 | 0.00 | 0.000 | (0.056)", "0.25 | 0.08 | 0.007 | 0.033", "0.50 | 0.16 | 0.028 | 0.015", "0.75 | 0.24 | 0.062 | 0.004", "1.00 | 0.32 | 0.110 | 0.000", "2.57 | 0.82 | 0.719 | 0.118", "4.55 | 1.45 | (2.241) | 0.654", "6.00 | 1.91 | – | 1.451", "7.40 | 2.36 | – | 2.622"]}, "host_crystal": {"primitive_cell_Å": ["1.8049 -1.8049 0.0000", "-1.8049 0.0000 -1.8049", "1.8049 1.8049 0.0000"], "supercell_matrix": [[-3, 0, 3], [-3, 0, -3], [-3, -6, -3]], "nearest_image_Å": 10.8, "means_over_directions_in_r²SCAN": {"optical_permittivity": 4.46, "static_permittivity": 6.93, "mean_longitudinal_optical_phonon_meV": 161}, "masses_of_one_band_and_valley_in_HSE06": {"electron": {"density_of_states": 0.41, "harmonic_mean": 0.37}, "hole": {"density_of_states": 1.0, "harmonic_mean": 0.49}}}, "notes_on_the_results": {"notes_with_values_in_HSE06_unless_they_name_another_method": ["Si_B(0) is never the lowest charge (a negative U), by at least 0.02 eV: +1 and -1 are equal at 5.73 eV from the valence band's edge.", "In HSE06 the carrier changes its orbital on the defect between the minima. The curves keep to one orbital, so barriers beyond that change are less sure.", "In HSE06 the carrier's orbital reaches across much of the cell, so its values may depend on the cell's size.", "In r²SCAN a carrier spread over the cell on relaxing, so there are no values."]}, "run_times": ["HSE06 relaxation and search for lower electronic states in our DFT code, 3 runs (216 atoms): 17 to 23 s each on one H100.", "HSE06 in our DFT code: both charges' relaxations, the points of both curves, and the searches for lower electronic states (216 atoms): 118 s on one H100.", "HSE06 relaxation of the perfect supercell, and band edges in the primitive cell, in our DFT code (216 atoms): 10 s on one H100.", "HSE06 electron–phonon couplings with the band edges in our DFT code (216 atoms): 65 s on one H100.", "DD-r²SCAN in our DFT code: both charges' relaxations, the points of both curves, and the searches for lower electronic states (216 atoms): 173 s on one H100.", "DD-r²SCAN relaxation of the perfect supercell, and band edges in the primitive cell, in our DFT code (216 atoms): 12 s on one H100.", "HISS in our DFT code: both charges' relaxations, the points of both curves, and the searches for lower electronic states (216 atoms): 184 s on one H100.", "HISS relaxation of the perfect supercell, and band edges in the primitive cell, in our DFT code (216 atoms): 22 s on one H100.", "r²SCAN in our DFT code: both charges' relaxations, the points of both curves, and the searches for lower electronic states (216 atoms): 433 s on 32 vCPUs (AMD EPYC 9755).", "r²SCAN relaxation of the perfect supercell, and band edges in the primitive cell, in our DFT code (216 atoms): 12 s on 32 vCPUs (AMD EPYC 9755)."]}